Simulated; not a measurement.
{"formula": "AlCrF5", "space_group": "Immm", "property": "infrared spectrum", "method": {"name": "r²SCAN+U (U = 1 eV on Cr), from the harmonic vibrations at Γ and the Born charges, with those charges from Berry phases, and with the electronic permittivity in HSE06", "program": "dft", "known_error": "In our tests of r²SCAN on 200 measured infrared and Raman lines of 41 crystals, half of the frequencies were within 1.6% and nine in ten within 7%, soft ones worst, but no intensity was compared with a measurement; none of those tests was on a magnet."}, "notes": ["In our tests HSE06's electronic permittivity was 5% below the measured one in MnO, and 7 to 25% below PBEsol+U's in four oxides.", "By symmetry, the optical modes are 2Ag + B1g + B2g + 2B3g, seen in Raman spectra alone; and 4B1u + 4B2u + 4B3u, seen in infrared spectra alone.", "Only a few kinds of bond are examined in naming a mode's motion, so it may also stretch others.", "The lines are at their harmonic, transverse frequencies, and a negative one is imaginary. Stability away from Γ wasn't calculated. Intensities are areas, averaged over directions and for a mole of the formula as it's written. A relative one has the largest as 100, and is null where symmetry forbids the line. Brackets give the direction of the field that is absorbed. Only the main shares of the kinetic energy are given.", "The remaining notes are on the crystal's structure and ground state.", "In our tests on five chlorides and bromides, the gap in r²SCAN with a U was up to 1.5 eV too narrow. We have tested no fluoride, whose gap may be several eV too narrow.", "r²SCAN+U can choose the wrong magnetic order, or give one to a crystal that really has none."], "caution": "Some of these results are doubtful; see the notes after them.", "structure": {"cell": {"a": 3.611, "b": 6.213, "c": 7.468}, "sites": [["Al", "2a", 0, 0, 0], ["Cr", "2c", 0.5, 0.5, 0], ["F", "2b", 0, 0.5, 0.5], ["F", "4g", 0, 0.291, 0], ["F", "4i", 0, 0, 0.2393]], "relaxed_in": "r²SCAN+U (U = 1 eV on Cr)", "starting_structure": "a calculated one from the Materials Project"}, "values": {"infrared_active_lines": 12, "strongest_line_cm-1": 636, "its_intensity_km_per_mol": 710, "total_intensity_km_per_mol": 2347, "highest_polar_longitudinal_frequency_cm-1": 798, "lines": [{"frequency_cm-1": -25, "symmetry": "B3g", "relative_intensity": null, "raman_active": true, "kinetic_energy": "F 100%"}, {"frequency_cm-1": 86, "symmetry": "B1g", "relative_intensity": null, "raman_active": true, "kinetic_energy": "F 100%"}, {"frequency_cm-1": 166, "symmetry": "B2u (∥ b)", "relative_intensity": 23, "raman_active": false, "kinetic_energy": "Cr 55%, F 44%"}, {"frequency_cm-1": 186, "symmetry": "B3u (∥ a)", "relative_intensity": 7, "raman_active": false, "kinetic_energy": "Cr 48%, F 46%"}, {"frequency_cm-1": 206, "symmetry": "B2g", "relative_intensity": null, "raman_active": true, "kinetic_energy": "F 100%"}, {"frequency_cm-1": 207, "symmetry": "B2u (∥ b)", "relative_intensity": 4, "raman_active": false, "kinetic_energy": "F 91%"}, {"frequency_cm-1": 234, "symmetry": "B1u (∥ c)", "relative_intensity": 0, "raman_active": false, "kinetic_energy": "F 99%"}, {"frequency_cm-1": 259, "symmetry": "B3u (∥ a)", "relative_intensity": 0, "raman_active": false, "kinetic_energy": "F 62%, Al 23%, Cr 15%"}, {"frequency_cm-1": 289, "symmetry": "B1u (∥ c)", "relative_intensity": 24, "raman_active": false, "kinetic_energy": "F 61%, Cr 37%"}, {"frequency_cm-1": 311, "symmetry": "B3g", "relative_intensity": null, "raman_active": true, "kinetic_energy": "F 100%"}, {"frequency_cm-1": 346, "symmetry": "B3u (∥ a)", "relative_intensity": 59, "raman_active": false, "kinetic_energy": "F 61%, Al 32%"}, {"frequency_cm-1": 384, "symmetry": "B2u (∥ b)", "relative_intensity": 2, "raman_active": false, "kinetic_energy": "F 71%, Al 22%"}, {"frequency_cm-1": 465, "symmetry": "Ag", "relative_intensity": null, "raman_active": true, "kinetic_energy": "F 100%", "motion": "stretches Al–F"}, {"frequency_cm-1": 475, "symmetry": "B1u (∥ c)", "relative_intensity": 4, "raman_active": false, "kinetic_energy": "Al 56%, Cr 28%, F 16%"}, {"frequency_cm-1": 562, "symmetry": "B2u (∥ b)", "relative_intensity": 69, "raman_active": false, "kinetic_energy": "Al 61%, F 39%", "motion": "stretches Al–F"}, {"frequency_cm-1": 628, "symmetry": "Ag", "relative_intensity": null, "raman_active": true, "kinetic_energy": "F 100%", "motion": "stretches Al–F"}, {"frequency_cm-1": 636, "symmetry": "B1u (∥ c)", "relative_intensity": 100, "raman_active": false, "kinetic_energy": "F 70%, Al 26%", "motion": "stretches Al–F"}, {"frequency_cm-1": 651, "symmetry": "B3u (∥ a)", "relative_intensity": 39, "raman_active": false, "kinetic_energy": "F 76%, Al 24%", "motion": "stretches Al–F"}]}, "ground_state": {"method": "r²SCAN+U", "program": "dft", "energy_above_hull_meV_per_atom": 29, "magnetic_order": "ferromagnetic", "kind_of_order_is_decided_in_this_method": false}, "notes_on_the_results": {"notes": ["The Born charges, as means over directions and each element's atoms, are 3.09 for Al, 2.23 for Cr and −1.06 for F. A line's dipole needn't follow from the mean Born charges, since their principal values run from −1.85 to −0.64 for F.", "The lowest vibration at Γ, at 25i cm⁻¹, is too near zero to tell whether the crystal would distort.", "The remaining notes are on the crystal's structure and ground state.", "The lowest calculated mixture of competing phases rests on the fitted energy of Cr, with which that metal's compounds are usually off by 0.1 eV for each of its atoms, and seldom by over 0.3. Alloys and other metal-rich compounds of Cr are left out in r²SCAN+U, and one of them might lower the mixture.", "The magnetic order is undecided, since the lowest states are too close to rank with confidence.", "The gap depends on the order: in r²SCAN+U and on the same k-points, another state, with opposed spins and no net moment, has a gap that is 0.17 eV wider."]}, "run_times": {"this_property": ["r²SCAN+U finite-difference Γ-point phonons with their ground state (7 atoms, 192 k-points, spin-polarised): 42 s on 16 vCPUs (AMD EPYC).", "r²SCAN+U single point with Berry-phase polarisation, 11 runs (7 atoms, 8×8×8 k-mesh, spin-polarised): 19 to 44 s each on 4 vCPUs (Intel Xeon), summing to 6.0 min.", "r²SCAN+U single point with Berry-phase polarisation, 2 runs (7 atoms, 8×8×8 k-mesh, spin-polarised): 13 to 22 s each on 16 vCPUs.", "HSE06 single point (7 atoms, 45 k-points, spin-polarised): 13 s on 16 vCPUs (AMD EPYC).", "HSE06 DFPT permittivity and Born charges with their ground state (7 atoms, 45 k-points, further k-points of its own for the field's response, spin-polarised): 76 s on 16 vCPUs (Intel Xeon).", "Together these used 68 vCPU-minutes."]}}